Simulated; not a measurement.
{"material": "NbPtSi on Si(111)", "family": "metallic compounds on silicon and germanium", "design": {"semiconductor": "Si", "face": "(111)", "contact": "NbPtSi"}, "name": "NbPtSi on Si(111)", "semiconductor": "Si", "semiconductor_face": "(111)", "contact": "NbPtSi", "contact_structure": "relaxed from COD 1522281", "contact_space_group": "Pnma", "spin": "none, so any magnetic order is left out", "terminating_element": null, "segregated_element": null, "method": "Periodic cells of alternating semiconductor and contact, each with two interfaces and its own orientation of the contact, which takes the strain. The learned potential PET-MAD chose each cell's endings and arrangement. Our DFT code then relaxed all but the semiconductor's middle in r²SCAN (PAW, 480 eV). A barrier joins r²SCAN's Fermi level to the bulk's HSE06 band edges through the electrostatic potential in that middle, with spin–orbit coupling in the valence edge. It and the interface energy are means of the cell's two interfaces. The interface energy is against the bulk semiconductor and the strained contact, whose strain energy is the learned potential's, at the chemical potentials given, which are in the middle of any range that is left free, and against the pure element for any added atoms. That with no reservoir has each cell at the potentials that favour it least, of those that the two crystals allow. A relaxation has settled once its forces are under 0.12 eV/Å and the next step promises under 0.03 eV, or once they are under 0.35 eV/Å and two steps have gained under 0.03 eV.", "check_against_measurements": {"summary": "This method failed its comparison with measurements on such contacts. Against published barriers of 12 compound contacts on Si and Ge, half of them sputtered nitrides and most with one reading, it was 0.30 eV off (root mean square). The difference between two contacts was 0.36 eV off, which is worse than the 0.26 eV of predicting none, and had the right sign in only 7 of 18 pairs that differ by 0.2 eV or more. Three of the nitrides, including the worst miss, had an amorphous layer at the interface, which the calculation lacks, but it fails without them too. SiGe and interface energies are unchecked. So these values are this method's, and aren't known to be a real contact's.", "properties": {}}, "notes": ["every interface is clean and at 0 K; the search lets the outer 3 to 4 Å of each crystal mix, which for a reactive metal can take up most or all of the contact, as that may be only 11 Å thick", "the search is short and can miss the lowest arrangement, and the barriers have no image lowering or band bending", "the k-mesh is shifted to leave out the zone's centre, so states at a band's very edge aren't sampled; a negative barrier means that the Fermi level lies in the band, and its size is rough", "VASP supplied the band edges' small steps from the k-mesh to the true extrema, and the spin–orbit shift"], "electron_barrier_eV": 0.42, "hole_barrier_eV": 0.7, "hse06_band_gap_eV": 1.12, "interface_energy_J_per_m2": 0.86, "interface_energy_with_no_reservoir_J_per_m2": 1.06, "values_are": "means over the cells", "cells_without_a_result": 0, "barrier_standard_error_eV": 0.1, "barrier_standard_error_is": "from the 0.14 eV by which such a contact's cells usually scatter", "chemical_potentials_against_the_elements_eV": {"Si": 0.0, "Nb": -1.29, "Pt": -1.29}, "cells": [{"contact_face": "(001)", "contact_strains_percent": [3.1, 0.7], "area_angstrom2": 51.3, "formula": "Nb15Pt17Si88", "electron_barrier_eV": 0.42, "hole_barrier_eV": 0.7, "interface_energy_J_per_m2": 0.78, "rough_electron_barriers_at_the_semiconductors_upper_and_lower_faces_from_the_field_in_its_middle_eV": [0.3, 0.54], "k_mesh": [4, 4, 1], "largest_force_eV_per_angstrom": 0.087, "relaxation_settled": true, "thickest_mixed_layer_angstrom": 0.0, "contact_atoms": 48, "contact_atoms_over_3.6_angstrom_from_the_semiconductors": 31, "structure_from_the_learned_potential": {"lattice_angstrom": [[7.693, 0.0, 0.0], [-3.846, 6.662, 0.0], [-3.663, 0.112, 43.343]], "species": ["Pt", "Pt", "Si", "Si", "Nb", "Nb", "Nb", "Si", "Si", "Pt", "Pt", "Pt", "Si", "Si", "Si", "Si", "Si", "Si", "Si", "Si", "Si", "Si", "Si", "Si", "Si", "Si", "Si", "Si", "Si", "Si", "Si", "Si", "Si", "Si", "Si", "Si", "Si", "Si", "Si", "Si", "Si", "Si", "Si", "Si", "Si", "Si", "Si", "Si", "Si", "Si", "Si", "Si", "Si", "Si", "Si", "Si", "Si", "Si", "Si", "Si", "Si", "Si", "Si", "Si", "Si", "Si", "Si", "Si", "Si", "Si", "Si", "Si", "Si", "Si", "Si", "Si", "Si", "Si", "Si", "Si", "Si", "Si", "Si", "Si", "Pt", "Pt", "Si", "Si", "Nb", "Nb", "Nb", "Nb", "Si", "Si", "Pt", "Pt", "Pt", "Pt", "Si", "Si", "Nb", "Nb", "Nb", "Nb", "Si", "Si", "Pt", "Pt", "Pt", "Pt", "Si", "Si", "Nb", "Nb", "Nb", "Nb", "Si", "Si", "Pt", "Pt"], "cartesian_positions_angstrom": [[-2.616, 5.12, -17.595], [-0.716, 1.829, -17.593], [-0.446, 6.422, -17.147], [1.5, 3.054, -17.147], [4.193, 2.42, -16.857], [2.207, 5.716, -16.808], [-0.597, 4.092, -15.644], [6.191, 1.546, -15.309], [4.438, 4.582, -15.31], [4.118, 0.167, -14.902], [2.202, 3.481, -14.901], [3.837, 6.651, -14.342], [-1.622, 5.744, -13.786], [0.316, 2.381, -13.783], [1.818, 5.49, -13.726], [3.336, 1.925, -13.658], [-1.873, 5.554, -11.438], [0.027, 2.258, -11.436], [3.799, 2.192, -11.37], [1.937, 5.556, -11.367], [5.766, 3.327, -10.671], [-3.804, 6.683, -10.65], [0.016, 6.648, -10.562], [1.92, 3.347, -10.562], [5.767, 3.327, -8.287], [-3.833, 6.668, -8.277], [1.927, 3.336, -8.22], [0.009, 6.659, -8.22], [5.784, 1.112, -7.466], [3.857, 4.449, -7.466], [-0.008, 4.434, -7.458], [1.928, 1.11, -7.456], [1.923, 1.11, -5.104], [0.0, 4.442, -5.104], [5.77, 1.11, -5.104], [3.846, 4.442, -5.104], [3.846, 2.221, -4.318], [1.923, 5.552, -4.318], [0.0, 2.221, -4.318], [-1.923, 5.552, -4.318], [3.846, 2.221, -1.963], [1.923, 5.552, -1.963], [0.0, 2.221, -1.963], [-1.923, 5.552, -1.963], [-1.923, 3.331, -1.178], [-3.846, 6.662, -1.178], [1.923, 3.331, -1.178], [0.0, 6.662, -1.178], [-1.923, 3.331, 1.178], [-3.846, 6.662, 1.178], [1.923, 3.331, 1.178], [0.0, 6.662, 1.178], [0.0, 4.442, 1.963], [1.923, 1.11, 1.963], [3.846, 4.442, 1.963], [5.77, 1.11, 1.963], [0.0, 4.442, 4.318], [1.923, 1.11, 4.318], [3.846, 4.442, 4.318], [5.77, 1.11, 4.318], [1.923, 5.552, 5.104], [3.846, 2.221, 5.104], [-1.923, 5.552, 5.104], [0.0, 2.221, 5.104], [1.936, 5.562, 7.447], [3.859, 2.23, 7.448], [-1.947, 5.539, 7.476], [-0.024, 2.208, 7.475], [1.918, 3.331, 8.168], [-0.005, 6.662, 8.169], [3.839, 6.659, 8.324], [5.762, 3.327, 8.324], [1.921, 3.334, 10.486], [3.844, 0.002, 10.487], [3.824, 6.655, 10.731], [5.749, 3.32, 10.731], [1.973, 1.144, 11.312], [0.05, 4.474, 11.312], [3.775, 4.403, 11.456], [5.695, 1.07, 11.463], [2.434, 1.419, 13.594], [0.52, 4.735, 13.593], [3.226, 4.099, 13.738], [5.149, 0.767, 13.748], [-0.715, 6.254, 14.871], [1.162, 2.896, 14.879], [-2.811, 5.051, 15.237], [-0.913, 1.706, 15.244], [4.032, 2.373, 15.581], [2.134, 5.659, 15.582], [1.153, 0.662, 16.782], [-0.782, 4.013, 16.781], [1.89, 3.32, 17.12], [-0.022, 6.658, 17.124], [6.043, 1.274, 17.527], [4.125, 4.608, 17.536], [3.318, 1.924, 18.487], [1.396, 5.253, 18.488], [3.603, 6.53, 18.92], [5.528, 3.195, 18.919], [-1.433, 5.845, 19.209], [0.486, 2.511, 19.204], [3.39, 4.186, 20.441], [5.308, 0.853, 20.446], [2.654, 1.53, 20.745], [0.724, 4.874, 20.746], [0.429, 0.26, 21.194], [-1.489, 3.583, 21.193], [-0.709, 6.258, 22.121], [1.208, 2.924, 22.076], [4.769, 4.98, 22.55], [6.677, 1.641, 22.577], [4.022, 2.334, 22.861], [2.103, 5.656, 22.862], [1.139, 0.682, 24.083], [-0.768, 3.985, 24.083], [-0.05, 6.637, 24.411], [1.888, 3.313, 24.352], [4.1, 4.587, 24.812], [6.002, 1.243, 24.833]]}, "structure_relaxed_in_r2scan": {"lattice_angstrom": [[7.693, 0.0, 0.0], [-3.846, 6.662, 0.0], [-3.647, 0.15, 43.333]], "species": ["Pt", "Pt", "Si", "Si", "Nb", "Nb", "Nb", "Si", "Si", "Pt", "Pt", "Pt", "Si", "Si", "Si", "Si", "Si", "Si", "Si", "Si", "Si", "Si", "Si", "Si", "Si", "Si", "Si", "Si", "Si", "Si", "Si", "Si", "Si", "Si", "Si", "Si", "Si", "Si", "Si", "Si", "Si", "Si", "Si", "Si", "Si", "Si", "Si", "Si", "Si", "Si", "Si", "Si", "Si", "Si", "Si", "Si", "Si", "Si", "Si", "Si", "Si", "Si", "Si", "Si", "Si", "Si", "Si", "Si", "Si", "Si", "Si", "Si", "Si", "Si", "Si", "Si", "Si", "Si", "Si", "Si", "Si", "Si", "Si", "Si", "Pt", "Pt", "Si", "Si", "Nb", "Nb", "Nb", "Nb", "Si", "Si", "Pt", "Pt", "Pt", "Pt", "Si", "Si", "Nb", "Nb", "Nb", "Nb", "Si", "Si", "Pt", "Pt", "Pt", "Pt", "Si", "Si", "Nb", "Nb", "Nb", "Nb", "Si", "Si", "Pt", "Pt"], "cartesian_positions_angstrom": [[-2.652, 5.096, -17.576], [-0.703, 1.826, -17.61], [-0.516, 6.392, -17.106], [1.51, 3.043, -17.134], [4.186, 2.337, -16.857], [2.126, 5.726, -16.834], [-0.59, 4.059, -15.652], [6.146, 1.515, -15.35], [4.432, 4.516, -15.329], [4.04, 0.13, -14.836], [2.174, 3.473, -14.87], [3.833, 6.637, -14.48], [-1.68, 5.704, -13.78], [0.299, 2.335, -13.782], [1.881, 5.532, -13.738], [3.355, 1.951, -13.625], [-1.864, 5.551, -11.438], [0.044, 2.265, -11.442], [3.85, 2.224, -11.349], [1.956, 5.576, -11.375], [5.804, 3.342, -10.645], [-3.788, 6.693, -10.66], [0.022, 6.661, -10.57], [1.936, 3.36, -10.569], [5.774, 3.328, -8.272], [-3.827, 6.671, -8.284], [1.932, 3.342, -8.224], [0.012, 6.663, -8.226], [5.788, 1.111, -7.467], [3.86, 4.454, -7.467], [-0.004, 4.44, -7.457], [1.929, 1.116, -7.459], [1.923, 1.11, -5.104], [0.0, 4.442, -5.104], [5.77, 1.11, -5.104], [3.846, 4.442, -5.104], [3.846, 2.221, -4.318], [1.923, 5.552, -4.318], [0.0, 2.221, -4.318], [-1.923, 5.552, -4.318], [3.846, 2.221, -1.963], [1.923, 5.552, -1.963], [0.0, 2.221, -1.963], [-1.923, 5.552, -1.963], [-1.923, 3.331, -1.178], [-3.846, 6.662, -1.178], [1.923, 3.331, -1.178], [0.0, 6.662, -1.178], [-1.923, 3.331, 1.178], [-3.846, 6.662, 1.178], [1.923, 3.331, 1.178], [0.0, 6.662, 1.178], [0.0, 4.442, 1.963], [1.923, 1.11, 1.963], [3.846, 4.442, 1.963], [5.77, 1.11, 1.963], [0.0, 4.442, 4.318], [1.923, 1.11, 4.318], [3.846, 4.442, 4.318], [5.77, 1.11, 4.318], [1.923, 5.552, 5.104], [3.846, 2.221, 5.104], [-1.923, 5.552, 5.104], [0.0, 2.221, 5.104], [1.943, 5.564, 7.448], [3.866, 2.232, 7.448], [-1.949, 5.542, 7.479], [-0.026, 2.211, 7.479], [1.919, 3.331, 8.16], [-0.004, 6.662, 8.162], [3.84, 6.666, 8.338], [5.763, 3.334, 8.339], [1.91, 3.32, 10.473], [3.833, -0.012, 10.475], [3.813, 6.656, 10.753], [5.737, 3.323, 10.753], [1.972, 1.136, 11.327], [0.049, 4.466, 11.328], [3.746, 4.398, 11.463], [5.668, 1.066, 11.467], [2.439, 1.415, 13.602], [0.52, 4.739, 13.603], [3.172, 4.078, 13.742], [5.099, 0.749, 13.747], [-0.727, 6.245, 14.878], [1.178, 2.902, 14.883], [-2.826, 5.03, 15.255], [-0.912, 1.695, 15.259], [4.102, 2.403, 15.558], [2.19, 5.714, 15.561], [1.134, 0.657, 16.757], [-0.792, 4.004, 16.752], [1.877, 3.312, 17.13], [-0.037, 6.648, 17.129], [6.023, 1.285, 17.543], [4.101, 4.613, 17.552], [3.329, 1.924, 18.459], [1.396, 5.247, 18.467], [3.578, 6.526, 18.922], [5.518, 3.202, 18.916], [-1.445, 5.838, 19.231], [0.481, 2.482, 19.226], [3.397, 4.165, 20.457], [5.311, 0.839, 20.462], [2.612, 1.519, 20.721], [0.698, 4.854, 20.725], [0.412, 0.227, 21.193], [-1.493, 3.566, 21.187], [-0.684, 6.285, 22.122], [1.23, 2.948, 22.108], [4.795, 4.988, 22.572], [6.738, 1.67, 22.586], [4.041, 2.342, 22.825], [2.099, 5.702, 22.834], [1.172, 0.632, 24.111], [-0.798, 4.05, 24.076], [0.002, 6.678, 24.404], [1.867, 3.327, 24.369], [4.052, 4.584, 24.833], [6.037, 1.282, 24.824]]}}, {"contact_face": "(010)", "contact_strains_percent": [4.2, 3.1], "area_angstrom2": 51.3, "formula": "Nb16Pt16Si72", "electron_barrier_eV": 0.42, "hole_barrier_eV": 0.7, "interface_energy_J_per_m2": 0.94, "k_mesh": [4, 4, 1], "largest_force_eV_per_angstrom": 0.095, "relaxation_settled": true, "thickest_mixed_layer_angstrom": 0.0, "contact_atoms": 48, "contact_atoms_over_3.6_angstrom_from_the_semiconductors": 30, "structure_from_the_learned_potential": {"lattice_angstrom": [[0.0, 6.662, 0.0], [-7.693, 0.0, 0.0], [0.395, -1.947, 36.959]], "species": ["Pt", "Nb", "Nb", "Si", "Pt", "Si", "Nb", "Nb", "Si", "Pt", "Si", "Pt", "Si", "Si", "Si", "Si", "Si", "Si", "Si", "Si", "Si", "Si", "Si", "Si", "Si", "Si", "Si", "Si", "Si", "Si", "Si", "Si", "Si", "Si", "Si", "Si", "Si", "Si", "Si", "Si", "Si", "Si", "Si", "Si", "Si", "Si", "Si", "Si", "Si", "Si", "Si", "Si", "Si", "Si", "Si", "Si", "Si", "Si", "Si", "Si", "Si", "Si", "Si", "Si", "Si", "Si", "Si", "Si", "Pt", "Si", "Pt", "Si", "Nb", "Nb", "Si", "Pt", "Si", "Nb", "Nb", "Pt", "Nb", "Si", "Pt", "Nb", "Si", "Pt", "Si", "Pt", "Nb", "Nb", "Si", "Pt", "Nb", "Si", "Pt", "Nb", "Si", "Pt", "Si", "Pt", "Nb", "Nb", "Si", "Pt"], "cartesian_positions_angstrom": [[-1.692, 3.628, -13.967], [-7.62, 6.146, -13.952], [-6.254, 2.862, -13.948], [-2.135, 1.12, -13.888], [-4.539, 0.286, -13.847], [-4.048, 4.484, -13.811], [-2.28, 5.759, -12.184], [-3.737, 2.431, -12.172], [-0.139, 4.167, -12.065], [-0.612, 1.75, -11.976], [-5.975, 1.052, -11.932], [-5.642, 5.195, -11.776], [-0.174, 6.39, -10.713], [-3.972, 0.148, -10.595], [-2.039, 3.484, -10.589], [-5.118, 3.371, -10.386], [-0.011, 6.63, -8.324], [-1.884, 3.349, -8.254], [-3.887, 0.03, -8.249], [-5.741, 3.304, -8.164], [-1.926, 1.11, -7.497], [-3.808, 4.463, -7.455], [-7.67, 4.447, -7.459], [-5.805, 1.078, -7.449], [-5.77, 1.11, -5.104], [0.0, 4.442, -5.104], [-1.923, 1.11, -5.104], [-3.846, 4.442, -5.104], [-3.846, 2.221, -4.318], [-5.77, 5.552, -4.318], [0.0, 2.221, -4.318], [-1.923, 5.552, -4.318], [-3.846, 2.221, -1.963], [-5.77, 5.552, -1.963], [0.0, 2.221, -1.963], [-1.923, 5.552, -1.963], [-1.923, 3.331, -1.178], [-3.846, 6.662, -1.178], [-5.77, 3.331, -1.178], [0.0, 6.662, -1.178], [-1.923, 3.331, 1.178], [-3.846, 6.662, 1.178], [-5.77, 3.331, 1.178], [0.0, 6.662, 1.178], [0.0, 4.442, 1.963], [-1.923, 1.11, 1.963], [-3.846, 4.442, 1.963], [-5.77, 1.11, 1.963], [0.0, 4.442, 4.318], [-1.923, 1.11, 4.318], [-3.846, 4.442, 4.318], [-5.77, 1.11, 4.318], [-5.77, 5.552, 5.104], [0.0, 2.221, 5.104], [-1.923, 5.552, 5.104], [-3.846, 2.221, 5.104], [-3.81, 2.251, 7.447], [-1.943, 5.547, 7.459], [-5.809, 5.528, 7.452], [-7.691, 2.223, 7.497], [-3.876, 0.025, 8.161], [-0.037, 6.645, 8.252], [-5.728, 3.3, 8.249], [-1.914, 3.366, 8.326], [-4.501, 6.628, 10.384], [-7.575, 6.503, 10.586], [-5.644, 3.194, 10.593], [-1.756, 3.606, 10.718], [-3.97, 4.807, 11.779], [-3.64, 2.278, 11.928], [-1.312, 1.583, 11.989], [-1.783, 5.827, 12.065], [-5.882, 0.902, 12.173], [-7.34, 4.232, 12.188], [-5.562, 5.505, 13.814], [-5.065, 3.043, 13.846], [-7.472, 2.205, 13.895], [-3.358, 0.464, 13.951], [-1.99, 3.844, 13.954], [-0.226, 6.361, 13.968], [-5.797, 0.886, 15.708], [-3.622, 2.512, 15.73], [-4.109, 5.023, 15.708], [-7.247, 4.201, 15.721], [-1.77, 5.842, 15.76], [-1.3, 1.714, 15.735], [-5.597, 5.536, 17.566], [-5.163, 3.022, 17.56], [-1.962, 3.846, 17.55], [-3.417, 0.494, 17.548], [-7.46, 2.195, 17.569], [-0.192, 6.348, 17.572], [-5.802, 0.88, 19.412], [-3.618, 2.504, 19.395], [-4.056, 5.019, 19.403], [-7.257, 4.196, 19.416], [-1.757, 5.844, 19.395], [-1.329, 1.694, 19.393], [-5.592, 5.527, 21.234], [-5.104, 3.017, 21.254], [-1.967, 3.84, 21.238], [-3.42, 0.488, 21.249], [-7.443, 2.196, 21.204], [-0.223, 6.33, 21.231]]}, "structure_relaxed_in_r2scan": {"lattice_angstrom": [[0.0, 6.662, 0.0], [-7.693, 0.0, 0.0], [0.389, -1.957, 36.935]], "species": ["Pt", "Nb", "Nb", "Si", "Pt", "Si", "Nb", "Nb", "Si", "Pt", "Si", "Pt", "Si", "Si", "Si", "Si", "Si", "Si", "Si", "Si", "Si", "Si", "Si", "Si", "Si", "Si", "Si", "Si", "Si", "Si", "Si", "Si", "Si", "Si", "Si", "Si", "Si", "Si", "Si", "Si", "Si", "Si", "Si", "Si", "Si", "Si", "Si", "Si", "Si", "Si", "Si", "Si", "Si", "Si", "Si", "Si", "Si", "Si", "Si", "Si", "Si", "Si", "Si", "Si", "Si", "Si", "Si", "Si", "Pt", "Si", "Pt", "Si", "Nb", "Nb", "Si", "Pt", "Si", "Nb", "Nb", "Pt", "Nb", "Si", "Pt", "Nb", "Si", "Pt", "Si", "Pt", "Nb", "Nb", "Si", "Pt", "Nb", "Si", "Pt", "Nb", "Si", "Pt", "Si", "Pt", "Nb", "Nb", "Si", "Pt"], "cartesian_positions_angstrom": [[-1.702, 3.598, -13.984], [-7.605, 6.121, -13.891], [-6.263, 2.874, -13.933], [-2.108, 1.118, -13.85], [-4.517, 0.262, -13.87], [-4.054, 4.458, -13.799], [-2.266, 5.733, -12.172], [-3.754, 2.412, -12.131], [-0.13, 4.173, -12.054], [-0.593, 1.768, -11.979], [-5.957, 1.023, -11.968], [-5.59, 5.205, -11.777], [-0.195, 6.423, -10.704], [-3.937, 0.134, -10.578], [-2.003, 3.446, -10.591], [-5.142, 3.378, -10.365], [-0.002, 6.645, -8.33], [-1.889, 3.352, -8.262], [-3.885, 0.03, -8.25], [-5.771, 3.313, -8.153], [-1.923, 1.11, -7.497], [-3.816, 4.458, -7.46], [-7.692, 4.464, -7.456], [-5.8, 1.08, -7.445], [-5.77, 1.11, -5.104], [0.0, 4.442, -5.104], [-1.923, 1.11, -5.104], [-3.846, 4.442, -5.104], [-3.846, 2.221, -4.318], [-5.77, 5.552, -4.318], [0.0, 2.221, -4.318], [-1.923, 5.552, -4.318], [-3.846, 2.221, -1.963], [-5.77, 5.552, -1.963], [0.0, 2.221, -1.963], [-1.923, 5.552, -1.963], [-1.923, 3.331, -1.178], [-3.846, 6.662, -1.178], [-5.77, 3.331, -1.178], [0.0, 6.662, -1.178], [-1.923, 3.331, 1.178], [-3.846, 6.662, 1.178], [-5.77, 3.331, 1.178], [0.0, 6.662, 1.178], [0.0, 4.442, 1.963], [-1.923, 1.11, 1.963], [-3.846, 4.442, 1.963], [-5.77, 1.11, 1.963], [0.0, 4.442, 4.318], [-1.923, 1.11, 4.318], [-3.846, 4.442, 4.318], [-5.77, 1.11, 4.318], [-5.77, 5.552, 5.104], [0.0, 2.221, 5.104], [-1.923, 5.552, 5.104], [-3.846, 2.221, 5.104], [-3.815, 2.252, 7.446], [-1.923, 5.53, 7.457], [-5.8, 5.537, 7.461], [-7.692, 2.222, 7.498], [-3.845, 0.02, 8.155], [-0.034, 6.643, 8.265], [-5.73, 3.303, 8.253], [-1.92, 3.35, 8.334], [-4.472, 6.618, 10.368], [-7.61, 6.552, 10.595], [-5.676, 3.202, 10.581], [-1.727, 3.574, 10.709], [-4.021, 4.792, 11.781], [-3.656, 2.311, 11.972], [-1.326, 1.568, 11.984], [-1.79, 5.825, 12.059], [-5.859, 0.923, 12.135], [-7.346, 4.264, 12.177], [-5.556, 5.54, 13.804], [-5.093, 3.072, 13.874], [-7.503, 2.218, 13.855], [-3.347, 0.46, 13.94], [-2.006, 3.878, 13.896], [-0.215, 6.399, 13.989], [-5.803, 0.89, 15.706], [-3.633, 2.513, 15.72], [-4.137, 5.002, 15.696], [-7.28, 4.173, 15.709], [-1.788, 5.87, 15.758], [-1.332, 1.747, 15.708], [-5.593, 5.529, 17.555], [-5.139, 3.029, 17.556], [-1.943, 3.896, 17.544], [-3.421, 0.486, 17.544], [-7.466, 2.164, 17.552], [-0.173, 6.323, 17.564], [-5.8, 0.89, 19.397], [-3.628, 2.51, 19.386], [-4.082, 5.01, 19.386], [-7.278, 4.144, 19.397], [-1.755, 5.876, 19.39], [-1.355, 1.716, 19.377], [-5.589, 5.526, 21.221], [-5.085, 3.037, 21.245], [-1.94, 3.866, 21.232], [-3.418, 0.487, 21.234], [-7.433, 2.17, 21.183], [-0.196, 6.294, 21.233]]}}], "notes_on_the_results": {"notes": ["the search could add or remove atoms at the chemical potentials given, as if from a reservoir, and the interface energy includes what that gained; had the two crystals been their only source, with pure elements left over, the same cells would give 1.06 J/m², or less if those elements reacted in turn"]}, "run_times": ["structure search with the learned potential PET-MAD, 2 runs (104 to 120 atoms): 866 to 931 s each on 16 vCPUs (AMD EPYC).", "r²SCAN relaxation in our DFT code, 2 runs (104 to 120 atoms): 62 to 111 s each on 16 vCPUs (Intel Xeon).", "r²SCAN single point in our DFT code (120 atoms): 317 s on 16 vCPUs (AMD EPYC).", "r²SCAN single point in our DFT code (104 atoms): 183 s on 16 vCPUs (Intel Xeon)."]}